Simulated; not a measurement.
{"defect": "a vacancy of Ge", "place": "0.7 Å into the Ge from interface 1, the (001) interface of Ge under Si", "stack": "Ge on Si(001)", "series": ["the Ge vacancy in a stack of Ge on Si(001), by its depth at interface 1, the (001) interface of Ge under Si"], "model": "The clean cell has 240 atoms and is 12.2 × 12.2 Å in the plane. It repeats 17 Å of Ge and 16 Å of Si, with no vacuum. The cell is a coherent (001) superlattice of 17 Å of Ge and 16 Å of Si, with Si's r²SCAN lattice constant in the plane (a = 5.444 Å). The Ge is compressed by 4.1%. It was built from the ideal lattices, and r²SCAN relaxed its atoms and its period.", "method": "Plane-wave PAW DFT in our DFT code, with waves that fade out about a cutoff of 510 eV and end at 561, the one k-point (¼, ¼, ¼) and 0.01 eV of Gaussian smearing. The meta-GGA r²SCAN and the screened hybrid HSE06 each relaxed all the atoms, at a fixed lattice. The learned potential PET-MAD, which knows no charge, relaxed 66 starts near this site and proposed 18 forms. Rough neutral single points, and then the relaxed states' orbitals, suggested which charges could be stable with the Fermi level between about -1.0 and 1.1 eV on HSE06's scale below. No charge past ±4 was tried, nor past ±2 in a cell that differs from the clean one only by an O atom or an added H. r²SCAN relaxed the likeliest forms, and some that were built by rule, with the charge +2, +1, 0, −1, −2, −3 or −4. In each charge that it held, it also relaxed any new form among the lowest two that another learned potential found from those forms and 32 or more distortions. That search had two rounds, whose starts and forms are counted together, repeats included. The second had more and other distortions, and handed up to twice as many forms to r²SCAN. HSE06 relaxed the lowest of them and further starts, with the charge 0, −1 or −2. Each charge's lowest state was then solved again, in every functional, with a free spin and a search for lower electronic states. A charge counts only if it stays at the defect. Its periodic images are removed by this study's own solution of Komsa and Pasquarello's model, with a Gaussian charge and a fitted dipole between layers of calculated permittivity, lined up at the far atoms. As a check, HSE06 relaxed each state again in a cell of twice the area, without that search. A layer's band edges are calculated apart, in the same functional on a k-mesh, and lined up by the potential at its inner atoms. They are the bulk material's, and lack a thin layer's confinement, though a monolayer's are those of the lone sheet. A crystal's have r²SCAN's shift from spin–orbit coupling, which nothing else has, and a glass's lie in the tails of its bands. No energy has vibrations or temperature.", "known_errors": "Against 10 measured levels of dangling bonds at Si and SiC under SiO₂, HSE06 was 0.58 eV off on average (28% of the gap). That failed our check, as it did no better between like cases than predicting no change. On Si its +1/0 levels were on average 0.31 eV too low (28%), and its 0/−1 levels 0.13 eV too high (12%). On SiC those of a C adatom over a second-layer C, which may not be the measured centre, were 2.01 eV too high (62%). Against 46 measured levels of main-group defects in bulk crystals, placed in the middle of such stacks' channels, HSE06 gave a value for 43, and was 0.13 eV off on average (7% of the gap). That missed our marks, but beat predicting no change between like cases. Against 24 measured levels of transition metals placed likewise, HSE06 was 0.18 eV off on average (13% of the gap). That passed our check. Against 7 measured valence offsets of heterojunctions, HSE06 was 0.12 eV off on average (23% of their size). That missed our marks, but beat predicting no change between like cases. HSE06's isotropic hyperfine couplings were a median of 22% from 9 measured ones. That missed our marks, but beat predicting no change between like cases. This stack's HSE06 barrier for holes from Ge into Si, as a mean over its interfaces, is 0.19 eV (24%) over the median of 2 laboratories' measurements. A 4×4 k-mesh moved r²SCAN's formation energies of seven defects by up to 0.03 eV (about 1%) in a stack on Si that is 12 Å wide, and a Si vacancy's by 0.18 eV (about 5%) in one of 11 Å. The search for forms had one round unless the method says two, and it can miss a lower one, above all in a glass. After one round, a harder search put some charge over 0.1 eV lower in r²SCAN in 18 of 70 random defects, by 0.55 eV on average (19% of those formation energies) and up to 1.3. After two, a third round did so in 8 of 50 others, by 0.47 eV on average (23% of those formation energies) and up to 1.0. A state with fewer than two unpaired electrons had our DFT code's light search for lower electronic states, and its standard one lowered none of 180 such states. In 139 defects, VASP's r²SCAN levels on the same structures differed by 0.02 eV on average (0.8% of the first layer's HSE06 gap).", "notes": ["In HSE06 the conduction band of Si reaches into the gap of Ge, to 0.16 eV, so a level or a Fermi level over that lies in that band."], "conventions": "Edges, levels and orbitals count from each functional's own valence edge of Ge, where that layer comes nearest to the defect. A formation energy has the Fermi level there, and exchanges atoms with Ge. A solid element has its r²SCAN structure, a dense k-mesh, and no spin unless it's Cr, Mn, Fe, Co or Ni. Atoms keep their numbers in the clean stack. The near atoms' places count from the defect's centre, with z across the layers. Each is at its periodic image nearest that, so a bond may cross the cell's edge. An IAO charge is an atom's charge in our DFT code's intrinsic atomic orbitals. A distortion includes any shift of whole layers against each other, which so small a cell can exaggerate.", "the_site_in_the_clean_stack_in_HSE06": {"atoms": [{"atom": "Ge112", "bonds_angstrom": ["Si 2.383", "Si 2.383", "Ge 2.420", "Ge 2.420"], "bond_angles_degrees": [105.4, 107.8, 110.9, 110.9, 110.9, 110.9], "iao_charge": -0.04}], "distances_between_its_neighbours_angstrom": [3.85, 3.85, 3.96, 3.96, 3.96, 3.96]}, "band_edges_eV": {"HSE06": {"Ge": {"valence": 0.0, "conduction": 0.45}, "Si": {"valence": -0.96, "conduction": 0.16}}, "HISS": {"Ge": {"valence": 0.0, "conduction": 0.66}, "Si": {"valence": -1.03, "conduction": 0.38}}, "TASK": {"Ge": {"valence": 0.0, "conduction": 0.56}, "Si": {"valence": -0.94, "conduction": 0.07}}, "r²SCAN": {"Ge": {"valence": 0.0, "conduction": 0.18}, "Si": {"valence": -0.9, "conduction": -0.15}}, "G₀W₀ from HSE06, in the bulk crystal, on HSE06's scale, with no like correction to the defect's levels": {"known_error": "G₀W₀'s edges aren't shown to be better than the hybrids'.", "Ge": {"valence": -0.54, "conduction": 0.08}, "Si": {"valence": -1.51, "conduction": -0.11}}}, "lowest held charges as the Fermi level rises through the gap of Ge": {"HSE06": ["0", "−1", "−2"], "HISS": ["0", "−1", "−2"], "TASK": ["−1", "−2"], "r²SCAN": ["−1", "−2"]}, "charge_transition_levels": [{"charges": "0/−1", "eV": {"HSE06": 0.01, "HISS": 0.16, "TASK": -0.1, "r²SCAN": -0.19}, "against Ge": {"in the gap": ["HSE06", "HISS"], "under the valence edge": ["TASK", "r²SCAN"]}, "in_HSE06": {"both_charges_can_be_the_lowest": true, "mass_weighted_distortion_angstrom_root_u": 3.1, "from the edges of Ge, eV": {"over_valence": 0.01, "under_conduction": 0.44}, "from the edges of Si, eV": {"over_valence": 0.97, "under_conduction": 0.16}, "at the fixed atoms of charge 0": {"vertical_level_eV": 0.13, "relaxation_energy_eV": 0.12}, "at the fixed atoms of charge −1": {"vertical_level_eV": -0.11, "relaxation_energy_eV": 0.12}, "eV in a cell of twice the area": 0.05}}, {"charges": "−1/−2", "eV": {"HSE06": 0.21, "HISS": 0.44, "TASK": 0.14, "r²SCAN": 0.02}, "against Ge": {"in the gap": ["HSE06", "HISS", "TASK", "r²SCAN"]}, "in_HSE06": {"both_charges_can_be_the_lowest": true, "mass_weighted_distortion_angstrom_root_u": 3.4, "from the edges of Ge, eV": {"over_valence": 0.21, "under_conduction": 0.24}, "from the edges of Si, eV": {"over_valence": 1.17, "under_conduction": -0.04}, "at the fixed atoms of charge −1": {"vertical_level_eV": 0.33, "relaxation_energy_eV": 0.13}, "at the fixed atoms of charge −2": {"vertical_level_eV": 0.06, "relaxation_energy_eV": 0.15}, "eV in a cell of twice the area": 0.24}}], "U = E(q+1) + E(q−1) − 2E(q), in eV, by q": {"−1": {"HSE06": 0.2, "HISS": 0.28, "TASK": 0.24, "r²SCAN": 0.21}}, "charge_states": [{"charge": "0", "formation_energy_eV": {"HSE06": 2.65, "HISS": 3.37, "r²SCAN": 2.54}, "in_HSE06": {"net_spin_moment_mu_B": 0, "atoms": [{"atom": "Si130", "bonds_angstrom": {"Si132": 2.365, "Si140": 2.371, "Ge120": 2.54}, "bond_angles_degrees": [97.9, 98.9, 106.8], "iao_charge": 0.01, "iao_charge_in_the_clean_stack": 0.04}, {"atom": "Si122", "bonds_angstrom": {"Si133": 2.366, "Si137": 2.371, "Ge118": 2.539}, "bond_angles_degrees": [97.9, 99.0, 106.8], "iao_charge": 0.01, "iao_charge_in_the_clean_stack": 0.04}, {"atom": "Ge110", "bonds_angstrom": {"Ge100": 2.445, "Ge93": 2.445, "Ge116": 2.575}, "bond_angles_degrees": [99.5, 100.5, 101.2], "iao_charge": -0.02, "iao_charge_in_the_clean_stack": 0.0}, {"atom": "Ge102", "bonds_angstrom": {"Ge97": 2.444, "Ge92": 2.446, "Ge117": 2.575}, "bond_angles_degrees": [99.5, 100.5, 101.2], "iao_charge": -0.02, "iao_charge_in_the_clean_stack": 0.0}], "distances_across_the_defect_angstrom": {"Ge110–Ge102": 2.82, "Si130–Si122": 2.82, "Si130–Ge102": 3.53, "Si122–Ge110": 3.53, "Si122–Ge102": 3.53, "Si130–Ge110": 3.53}, "largest_move_of_a_host_atom_angstrom": {"within 5 Å": 0.52, "beyond": 0.18}, "localised_orbitals": [{"eV": 0.14, "spin": "both", "filling": 0.0, "share_on_the_near_atoms": 0.54, "largest_shares": {"Ge102": 0.13, "Ge110": 0.13, "Ge116": 0.07, "Ge117": 0.07}}, {"eV": 0.21, "spin": "both", "filling": 0.0, "share_on_the_near_atoms": 0.54, "largest_shares": {"Si122": 0.15, "Si130": 0.14, "Ge118": 0.05, "Ge120": 0.05}}], "included_correction_for_periodic_images_eV": 0.0, "near_atoms_angstrom": {"Ge110": [-0.45, 1.34, -1.45], "Ge102": [0.45, -1.34, -1.45], "Si130": [-1.34, -0.46, 1.46], "Si122": [1.34, 0.46, 1.46], "Ge120": [-3.33, -1.16, 0.06], "Ge118": [3.33, 1.16, 0.06], "Ge116": [-1.16, 3.35, -0.01], "Ge117": [1.16, -3.35, -0.01], "Si140": [-2.39, 1.2, 2.8], "Si137": [2.39, -1.2, 2.8], "Si133": [1.17, 2.4, 2.8], "Si132": [-1.17, -2.4, 2.8], "Ge100": [-2.4, 1.18, -2.92], "Ge97": [2.4, -1.18, -2.92], "Ge92": [-1.18, -2.4, -2.93], "Ge93": [1.18, 2.4, -2.93], "Ge105": [-4.2, 0.57, -1.43]}}, "change of HSE06's formation energy in a cell of twice the area, eV": -0.05, "higher_forms_without_the_electronic_search": {"r²SCAN": [{"eV_higher": 1.79, "net_spin_moment_mu_B": 0, "new_bonds_angstrom": {"Si122–Si128": 2.52}, "broken_bonds_angstrom": {"Ge118–Si128": 3.61}}]}}, {"charge": "−1", "formation_energy_eV": {"HSE06": 2.65, "HISS": 3.54, "r²SCAN": 2.35}, "in_HSE06": {"net_spin_moment_mu_B": 1, "atoms": [{"atom": "Si130", "bonds_angstrom": {"Si132": 2.376, "Si140": 2.379, "Ge120": 2.54}, "bond_angles_degrees": [97.6, 97.9, 106.2], "iao_charge": 0.03, "iao_charge_in_the_clean_stack": 0.04}, {"atom": "Si122", "bonds_angstrom": {"Si133": 2.376, "Si137": 2.379, "Ge118": 2.54}, "bond_angles_degrees": [97.6, 97.9, 106.2], "iao_charge": 0.03, "iao_charge_in_the_clean_stack": 0.04}, {"atom": "Ge110", "bonds_angstrom": {"Ge100": 2.456, "Ge93": 2.459, "Ge116": 2.532}, "bond_angles_degrees": [96.7, 99.2, 100.3], "iao_charge": -0.11, "iao_charge_in_the_clean_stack": 0.0}, {"atom": "Ge102", "bonds_angstrom": {"Ge97": 2.455, "Ge92": 2.459, "Ge117": 2.532}, "bond_angles_degrees": [96.7, 99.3, 100.3], "iao_charge": -0.11, "iao_charge_in_the_clean_stack": 0.0}], "distances_across_the_defect_angstrom": {"Si130–Si122": 2.76, "Ge110–Ge102": 2.95, "Si122–Ge102": 3.4, "Si130–Ge110": 3.4, "Si122–Ge110": 3.41, "Si130–Ge102": 3.42}, "largest_move_of_a_host_atom_angstrom": {"within 5 Å": 0.54, "beyond": 0.18}, "hirshfeld_spins": {"Ge102": 0.16, "Ge110": 0.16, "Ge116": 0.08, "Ge117": 0.08}, "hyperfine_couplings_MHz": [{"atom": "Ge110", "isotope": "Ge-73", "isotropic": -213.4, "principal_values": [-225.0, -209.0, -206.4]}, {"atom": "Ge102", "isotope": "Ge-73", "isotropic": -213.4, "principal_values": [-224.9, -208.9, -206.3]}, {"atom": "Ge116", "isotope": "Ge-73", "isotropic": -47.0, "principal_values": [-55.4, -43.2, -42.4]}, {"atom": "Ge117", "isotope": "Ge-73", "isotropic": -46.9, "principal_values": [-55.3, -43.1, -42.4]}], "localised_orbitals": [{"eV": -0.11, "spin": "up", "filling": 1.0, "share_on_the_near_atoms": 0.52, "largest_shares": {"Ge102": 0.12, "Ge110": 0.12, "Ge116": 0.06, "Ge117": 0.06}}, {"eV": 0.37, "spin": "down", "filling": 0.0, "share_on_the_near_atoms": 0.53, "largest_shares": {"Ge102": 0.12, "Ge110": 0.12, "Ge116": 0.06, "Ge117": 0.06}}], "included_correction_for_periodic_images_eV": 0.02, "near_atoms_angstrom": {"Ge110": [-0.48, 1.39, -1.32], "Ge102": [0.48, -1.39, -1.32], "Si122": [1.31, 0.44, 1.43], "Si130": [-1.31, -0.44, 1.43], "Ge120": [-3.33, -1.13, 0.05], "Ge118": [3.33, 1.13, 0.05], "Ge116": [-1.2, 3.45, -0.03], "Ge117": [1.2, -3.45, -0.03], "Si133": [1.16, 2.39, 2.77], "Si132": [-1.16, -2.39, 2.77], "Si140": [-2.38, 1.21, 2.77], "Si137": [2.38, -1.21, 2.77], "Ge92": [-1.12, -2.39, -2.89], "Ge93": [1.12, 2.39, -2.89], "Ge100": [-2.36, 1.23, -2.89], "Ge97": [2.36, -1.23, -2.89], "Ge105": [-4.2, 0.59, -1.44]}}, "change of HSE06's formation energy in a cell of twice the area, eV": -0.01, "higher_forms_without_the_electronic_search": {"r²SCAN": [{"eV_higher": 0.07, "net_spin_moment_mu_B": 1, "new_bonds_angstrom": {"Ge102–Ge110": 2.8}}, {"eV_higher": 1.61, "net_spin_moment_mu_B": 1, "new_bonds_angstrom": {"Ge102–Ge118": 2.8, "Si122–Si128": 2.53}, "broken_bonds_angstrom": {"Ge118–Si128": 3.72}}]}}, {"charge": "−2", "formation_energy_eV": {"HSE06": 2.86, "HISS": 3.97, "r²SCAN": 2.37}, "in_HSE06": {"net_spin_moment_mu_B": 0, "atoms": [{"atom": "Si130", "bonds_angstrom": {"Si140": 2.383, "Si132": 2.403, "Ge120": 2.534}, "bond_angles_degrees": [96.5, 97.3, 104.6], "iao_charge": 0.04, "iao_charge_in_the_clean_stack": 0.04}, {"atom": "Si122", "bonds_angstrom": {"Si137": 2.383, "Si133": 2.404, "Ge118": 2.536}, "bond_angles_degrees": [96.4, 97.2, 104.5], "iao_charge": 0.05, "iao_charge_in_the_clean_stack": 0.04}, {"atom": "Ge110", "bonds_angstrom": {"Ge100": 2.464, "Ge116": 2.492, "Ge93": 2.493}, "bond_angles_degrees": [92.1, 98.6, 98.8], "iao_charge": -0.17, "iao_charge_in_the_clean_stack": 0.0}, {"atom": "Ge102", "bonds_angstrom": {"Ge97": 2.464, "Ge117": 2.492, "Ge92": 2.494}, "bond_angles_degrees": [92.1, 98.5, 98.9], "iao_charge": -0.17, "iao_charge_in_the_clean_stack": 0.0}], "distances_across_the_defect_angstrom": {"Si130–Si122": 2.71, "Ge110–Ge102": 3.03, "Si122–Ge102": 3.19, "Si130–Ge110": 3.2, "Si122–Ge110": 3.3, "Si130–Ge102": 3.31}, "largest_move_of_a_host_atom_angstrom": {"within 5 Å": 0.58, "beyond": 0.18}, "localised_orbitals": [{"eV": 0.07, "spin": "both", "filling": 1.0, "share_on_the_near_atoms": 0.52, "largest_shares": {"Ge102": 0.11, "Ge110": 0.11, "Ge116": 0.07, "Ge117": 0.07}}], "included_correction_for_periodic_images_eV": 0.11, "near_atoms_angstrom": {"Si122": [1.3, 0.38, 1.35], "Ge110": [-0.55, 1.41, -1.18], "Ge102": [0.56, -1.41, -1.18], "Si130": [-1.3, -0.39, 1.36], "Ge118": [3.34, 1.1, 0.04], "Ge120": [-3.34, -1.1, 0.04], "Ge116": [-1.23, 3.53, -0.06], "Ge117": [1.23, -3.53, -0.06], "Si133": [1.15, 2.36, 2.72], "Si132": [-1.15, -2.36, 2.72], "Ge92": [-1.06, -2.36, -2.82], "Ge93": [1.06, 2.36, -2.83], "Si137": [2.39, -1.22, 2.74], "Si140": [-2.39, 1.22, 2.74], "Ge100": [-2.34, 1.28, -2.87], "Ge97": [2.34, -1.28, -2.87], "Ge105": [-4.2, 0.62, -1.45]}}, "change of HSE06's formation energy in a cell of twice the area, eV": 0.02, "higher_forms_without_the_electronic_search": {"r²SCAN": [{"eV_higher": 1.4, "net_spin_moment_mu_B": 0, "new_bonds_angstrom": {"Ge102–Ge118": 2.69, "Ge110–Ge118": 2.73, "Si122–Si128": 2.55}, "broken_bonds_angstrom": {"Ge118–Si128": 3.9}}]}}], "charges_tried_and_not_held": {"r²SCAN": {"+2": "a hole lay in the stack's own filled states, wholly or in part", "+1": "a hole lay in the stack's own filled states, wholly or in part", "−3": "an electron lay in the stack's own empty states, wholly or in part", "−4": "an electron lay in the stack's own empty states, wholly or in part"}}, "agreement_of_the_functionals": {"formation_energies_of_one_sign": "3 of 3"}, "run_times": ["r²SCAN relaxation in our DFT code (240 atoms): 79 s on 16 vCPUs (AMD EPYC).", "search of the defect's forms with the learned potential PET-MAD, 2 runs (239 atoms): 170 to 254 s each on 16 vCPUs (Intel Xeon).", "r²SCAN single point with a search for lower states in our DFT code (240 atoms): 116 s on 32 vCPUs (AMD EPYC).", "r²SCAN rough single points on the proposed forms in our DFT code, 3 runs (239 atoms): 70 to 297 s each on 16 vCPUs (AMD EPYC 9755, Intel Xeon 6975P-C).", "r²SCAN relaxation in our DFT code, 24 runs (239 atoms): 11 to 39 s each on one H100.", "relaxations with a learned potential, and not DFT, 6 runs (239 atoms): 6 to 9 s each on one shared H100.", "r²SCAN single point with a search for lower states in our DFT code, 3 runs (239 atoms): 14 to 20 s each on one H100.", "HSE06 relaxation in our DFT code (240 atoms): 18 s on one H200.", "HSE06 single point with a search for lower states in our DFT code (240 atoms): 51 s on one H200.", "HSE06 relaxation in our DFT code, 7 runs (239 to 480 atoms): 18 to 125 s each on one H100.", "HSE06 single point with a search for lower states in our DFT code, 7 runs (239 atoms): 51 to 70 s each on one H100.", "HISS single point with a search for lower states in our DFT code, 3 runs (239 atoms): 65 to 69 s each on one H100.", "HISS single point with a search for lower states in our DFT code (240 atoms): 83 s on one H200.", "TASK single point with a search for lower states in our DFT code, 3 runs (239 atoms): 14 to 17 s each on one H100.", "TASK single point with a search for lower states in our DFT code (240 atoms): 118 s on 32 vCPUs (AMD EPYC)."]}